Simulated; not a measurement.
{"formula": "CaSc4Rh5", "space_group": "P4/mmm", "property": "plasma frequency and Fermi velocity", "method": {"name": "r²SCAN", "program": "The DFT code and BoltzTraP2 26.3.1", "known_error": "In our tests on 28 metals, its plasma frequencies missed the measured ones by 13% in the median and were mostly too high, most of all in the magnets Fe and FeSn, at 1.7 and 2.6 times the measured."}, "notes": ["BoltzTraP2 interpolated the bands from 814 irreducible k-points. The sums over the Fermi surface are at 300 K, without spin–orbit coupling. The plasma frequency is Drude's, unscreened. All electrons are taken to have one mean free path λ, which isn't calculated. Correlations that make electrons heavier are left out."], "values": {"plasma_frequency_eV": 4.52, "rms_fermi_velocity_1e5_m_per_s": 7.13, "resistivity_times_mean_free_path_1e-16_ohm_m2": 18.6, "lowest_plasma_frequency_eV": 4.41, "highest_plasma_frequency_eV": 4.74, "resistivity_times_mean_free_path_along_best_axis_1e-16_ohm_m2": 17.4, "resistivity_times_mean_free_path_along_worst_axis_1e-16_ohm_m2": 19.4}, "structure": {"cell": {"a": 3.229, "c": 16.44}, "sites": [["Ca", "1a", 0, 0, 0], ["Sc", "2g", 0, 0, 0.2059], ["Sc", "2g", 0, 0, 0.4021], ["Rh", "1d", 0.5, 0.5, 0.5], ["Rh", "2h", 0.5, 0.5, 0.1189], ["Rh", "2h", 0.5, 0.5, 0.3074]], "relaxed_in": "r²SCAN", "starting_structure": "a calculated one from the Open Quantum Materials Database"}, "ground_state": {"method": "r²SCAN", "program": "dft", "energy_above_hull_meV_per_atom": 0, "magnetic_order": "none"}, "notes_on_the_results": {"notes": ["The plasma frequency is 4.41 eV in the ab plane and 4.74 along c, with a root mean square of 4.52. On their own k-mesh, these sums have 0.26 states per eV and atom at the Fermi level.", "The resistivity times λ is 19.4 × 10⁻¹⁶ Ω m² in the ab plane and 17.4 along c, with a harmonic mean of 18.6."]}, "run_times": {"this_property": ["r²SCAN single point with band energies (10 atoms, 288 k-points, bands at 56 k-points): 20 s on 4 vCPUs (AMD EPYC).", "r²SCAN single point with band energies, 6 runs (10 atoms, 288 k-points): from 6 s (bands at 132 k-points) to 26 s (bands at 320 k-points) on 16 vCPUs (AMD EPYC), summing to 1.8 min.", "BoltzTraP2, band interpolation and Boltzmann transport, 4 runs (10 atoms): from 12 s (12 bands, 304 irreducible k-points) to 16 s (12 bands, 814 irreducible k-points) on 4 vCPUs (Intel Xeon), summing to 58 s.", "Together these used 33 vCPU-minutes."]}}